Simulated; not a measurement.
{"formula": "Sr2Ag4GeSb3", "space_group": "P-4m2", "property": "Mössbauer parameters", "of": {"nucleus": "121Sb"}, "method": {"name": "r²SCAN+rVV10", "program": "dft", "known_error": "In our tests its isomer shifts missed 16 measured ones by 0.5 mm/s on average, and its quadrupole couplings missed 83 measured ones of various elements, three of them Sb's, by 10% in the median."}, "notes": ["The parameters are for atoms at rest. Velocities are for the γ ray of 37.13 keV. The coupling is eQVzz, for the ground level's tabulated quadrupole moment Q of −543 mb (Stone, IAEA, INDC(NDS)-0833, 2021). A site's number counts its element's sites in the structure's order.", "The isomer shift is against InSb, from the density at the nucleus by a straight line that is fitted to the measured shifts of 16 sites. In our tests that line put InSb itself at +0.47 mm/s, and not at zero. How well it ranks similar crystals hasn't been tested.", "Spin–orbit coupling is left out, which can move the gradients at and beside Sb. In our tests it moved some heavy elements' by next to nothing, and Bi's in Bi₂Se₃ by over half."], "structure": {"cell": {"a": 4.548, "c": 11.9}, "sites": [["Sr", "2g", 0, 0.5, 0.2465], ["Ag", "1a", 0, 0, 0], ["Ag", "1b", 0.5, 0.5, 0], ["Ag", "2g", 0, 0.5, 0.6341], ["Ge", "1c", 0.5, 0.5, 0.5], ["Sb", "1d", 0, 0, 0.5], ["Sb", "2g", 0, 0.5, 0.86]], "relaxed_in": "r²SCAN+rVV10", "starting_structure": "a calculated one from the Alexandria database"}, "values": {"sites": {"Sb1": {"isomer_shift_mm_per_s": -0.52, "quadrupole_coupling_mm_per_s": 7.01, "Vzz_1e21_V_per_m2": -16.0, "asymmetry": 0, "Vzz_axis": "along c"}, "Sb2": {"isomer_shift_mm_per_s": 1.39, "quadrupole_coupling_mm_per_s": -1.06, "Vzz_1e21_V_per_m2": 2.42, "asymmetry": 0.06, "Vzz_axis": "along c (towards a neighbouring Ag)"}}, "mean_isomer_shift_mm_per_s": 0.76}, "ground_state": {"method": "r²SCAN+rVV10", "program": "dft", "energy_above_hull_meV_per_atom": 65, "magnetic_order": "none"}, "notes_on_the_results": {"notes": ["By Löwdin's projections, Sb1's valence shell holds 1.66 s and 3.61 p electrons, of which the p orbital along the axis of Vzz holds 1.36 electrons, and the two across it 1.12 each on average; Sb2's valence shell holds 1.57 s and 4.06 p electrons, of which the p orbital along the axis of Vzz holds 1.35 electrons, and the two across it 1.35 each on average. These counts move charge from anions to cations, so they compare only between sites with like neighbours, and to about 0.03 electron. In our tests such counts followed large changes of a gradient, but not always those of about 10%. In a few test crystals an s electron was worth about −19 mm/s of shift, and a p electron +1."]}, "run_times": {"this_property": ["r²SCAN+rVV10 single point with electric field gradients, 2 runs (10 atoms): 21 s (768 k-points) and 29 s (1,620 k-points) on 16 vCPUs (AMD EPYC).", "r²SCAN+rVV10 single point (10 atoms, 384 k-points): 48 s on 4 vCPUs (AMD EPYC).", "Together these used 17 vCPU-minutes."]}}